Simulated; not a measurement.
{"formula": "C8H10N8O2", "space_group": "P2_1/c", "property": "electric field gradients and quadrupole couplings", "method": {"name": "r²SCAN+rVV10", "program": "dft", "known_error": "In our tests on 74 crystals, 83 quadrupole couplings of various elements lay typically 10% from the measured ones, and within 25% four times in five, though small ones can be far off."}, "notes": ["The gradients are for atoms at rest. Vzz is the tensor's principal value of largest size. A coupling is the size of eQVzz/h, for the isotope's tabulated quadrupole moment Q (Stone, IAEA, INDC(NDS)-0833, 2021). A site's number counts its element's sites in the structure's order.", "Our tests had no ²H, and no ¹⁴N in a molecule. Where water or a CH₃, NH₃ or NH₄ group turns, a measured coupling is an average, and can be far smaller.", "The remaining notes are on the crystal's structure and ground state.", "In a crystal of molecules, the gap in r²SCAN+rVV10 was typically 35 to 45% narrower than by G₀W₀ in our tests."], "caution": "Some of these results are doubtful; see the notes after them.", "values": {"sites": {"C1": {"Vzz_1e21_V_per_m2": 3.11, "asymmetry": 0.16}, "C2": {"Vzz_1e21_V_per_m2": -2.08, "asymmetry": 0.97}, "C3": {"Vzz_1e21_V_per_m2": 3.09, "asymmetry": 0.17}, "C4": {"Vzz_1e21_V_per_m2": -2.19, "asymmetry": 0.42}, "H1": {"Vzz_1e21_V_per_m2": 2.91, "asymmetry": 0.05, "isotope": "2H", "quadrupole_coupling_size_MHz": 0.201, "highest_NQR_line_MHz": 0.153}, "H2": {"Vzz_1e21_V_per_m2": 3.33, "asymmetry": 0.16, "isotope": "2H", "quadrupole_coupling_size_MHz": 0.23, "highest_NQR_line_MHz": 0.182}, "H3": {"Vzz_1e21_V_per_m2": 3.44, "asymmetry": 0.15, "isotope": "2H", "quadrupole_coupling_size_MHz": 0.238, "highest_NQR_line_MHz": 0.187}, "H4": {"Vzz_1e21_V_per_m2": 2.88, "asymmetry": 0.07, "isotope": "2H", "quadrupole_coupling_size_MHz": 0.199, "highest_NQR_line_MHz": 0.153}, "H5": {"Vzz_1e21_V_per_m2": 1.89, "asymmetry": 0.25, "isotope": "2H", "quadrupole_coupling_size_MHz": 0.13, "highest_NQR_line_MHz": 0.106}, "O": {"Vzz_1e21_V_per_m2": -13.7, "asymmetry": 0.72, "isotope": "17O", "quadrupole_coupling_size_MHz": 8.5, "highest_NQR_line_MHz": 2.35}, "N1": {"Vzz_1e21_V_per_m2": -8.09, "asymmetry": 0.55, "Vzz_axis": "at 42° to its shortest bond (to C)", "isotope": "14N", "quadrupole_coupling_size_MHz": 4.0, "highest_NQR_line_MHz": 3.55}, "N2": {"Vzz_1e21_V_per_m2": -8.89, "asymmetry": 0.48, "Vzz_axis": "at 54° to its shortest bond (to N)", "isotope": "14N", "quadrupole_coupling_size_MHz": 4.39, "highest_NQR_line_MHz": 3.83}, "N3": {"Vzz_1e21_V_per_m2": 5.11, "asymmetry": 0.46, "Vzz_axis": "at 81° to the line to its nearest atom, an H", "isotope": "14N", "quadrupole_coupling_size_MHz": 2.52, "highest_NQR_line_MHz": 2.19}, "N4": {"Vzz_1e21_V_per_m2": -9.2, "asymmetry": 0.57, "Vzz_axis": "at 47° to its shortest bond (to N)", "isotope": "14N", "quadrupole_coupling_size_MHz": 4.55, "highest_NQR_line_MHz": 4.06}}}, "structure": {"cell": {"a": 3.598, "b": 12.285, "c": 11.476, "beta": 91.44}, "sites": [["C", "4e", 0.0597, 0.0947, 0.0639], ["C", "4e", 0.1029, 0.5999, 0.5478], ["C", "4e", 0.1615, 0.5043, 0.6117], ["C", "4e", 0.2122, 0.7049, 0.5952], ["H", "4e", 0.1057, 0.1682, 0.114], ["H", "4e", 0.0972, 0.1387, 0.5825], ["H", "4e", 0.247, 0.0273, 0.6317], ["H", "4e", 0.2836, 0.5064, 0.6988], ["H", "4e", 0.4782, 0.1692, 0.7413], ["O", "4e", 0.2069, 0.1037, 0.6522], ["N", "4e", 0.1447, 0.6984, 0.0467], ["N", "4e", 0.2949, 0.6243, 0.1196], ["N", "4e", 0.3997, 0.7225, 0.6962], ["N", "4e", 0.4499, 0.6706, 0.2096]], "relaxed_in": "r²SCAN+rVV10", "starting_structure": "a measured one from the Crystallography Open Database"}, "ground_state": {"method": "r²SCAN+rVV10", "program": "dft", "energy_above_hull_meV_per_atom": 240, "magnetic_order": "none"}, "notes_on_the_results": {"notes": ["By Löwdin's projections, N1's p orbital along the axis of Vzz holds 1.52 electrons, and the two across it 1.13 each on average; N2's p orbital along the axis of Vzz holds 1.46 electrons, and the two across it 1.06 each on average; N4's p orbital along the axis of Vzz holds 1.48 electrons, and the two across it 1.05 each on average. These counts move charge from anions to cations, so they compare only between sites with like neighbours, and to about 0.03 electron. In our tests such counts followed large changes of a gradient, but not always those of about 10%.", "Where the asymmetry is near 1, Vzz's sign and axis say little.", "The remaining notes are on the crystal's structure and ground state.", "Its volume ends 5% smaller than in the measured structure from which it began. The calculation leaves out thermal and zero-point expansion."]}, "run_times": {"this_property": ["r²SCAN+rVV10 single point with electric field gradients (56 atoms, 90 k-points): 19 s on 16 vCPUs (Intel Xeon).", "r²SCAN+rVV10 single point (56 atoms, 90 k-points): 25 s on 16 vCPUs (AMD EPYC).", "Together these used 12 vCPU-minutes."]}}